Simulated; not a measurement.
{"formula": "Sr2CoScPO3", "space_group": "P4/nmm", "property": "magnetocrystalline anisotropy and orbital moments", "method": {"name": "r²SCAN with spin–orbit coupling, by second variation with a local stand-in for r²SCAN's exchange–correlation kernel in the spins' response", "program": "dft", "known_error": "On 20 ferromagnetic metals in our tests, given their measured structures and orders, it had the measured easy direction for 15 and the anisotropy constant within a factor of two for 10, but another order can reverse its sign."}, "notes": ["These values belong to the calculated collinear order, which may well not be the real one, and another order would have others.", "The finest k-mesh has 1,944 points, with 139 empty bands and a smearing of 0.1 eV.", "The remaining notes are on the crystal's structure and ground state.", "Without a U, r²SCAN can turn an insulating oxide or halide with moments into a metal.", "r²SCAN can give a metal moments that are too large, or that the real one lacks, and can choose the wrong order."], "caution": "The crystal's structure or ground state is in some doubt; see the notes after the results.", "values": {"anisotropy_constant_MJ_per_m3": null}, "structure": {"origin_choice": 2, "cell": {"a": 4, "c": 15.38}, "sites": [["Sr", "2c", 0.25, 0.25, 0.1771], ["Sr", "2c", 0.25, 0.25, 0.4117], ["Co", "2a", 0.75, 0.25, 0], ["Sc", "2c", 0.25, 0.25, 0.698], ["P", "2c", 0.25, 0.25, 0.9337], ["O", "2c", 0.25, 0.25, 0.5688], ["O", "4f", 0.75, 0.25, 0.279]], "relaxed_in": "r²SCAN", "starting_structure": "a calculated one from the Open Quantum Materials Database"}, "ground_state": {"method": "r²SCAN", "program": "dft", "energy_above_hull_meV_per_atom": 0, "magnetic_order": "ferromagnetic", "kind_of_order_is_decided_in_this_method": false}, "notes_on_the_results": {"notes": ["None of the figures below is given as a value, since it is an oxide or a halide that comes out as a metal, which is often false and then spoils the anisotropy.", "Spin–orbit coupling is added to the collinear state by second variation. In r²SCAN the spin moments within atomic spheres are Co 0.68 μB. The net spin moment gives μ₀M = 0.06 T.", "The spins come out lying in the plane at right angles to c. Along c they cost 0.062 meV per magnetic atom more, so K = −0.081 MJ/m³, to within about 0.025 from the k-points and their smearing.", "Orbital moments within atomic spheres, in second variation, with the spins along c and then along a, and positive where parallel to the atom's spin: Co 0.013 and 0.011 μB.", "The remaining notes are on the crystal's structure and ground state.", "The magnetic order is undecided, since the lowest states are too close to rank with confidence."]}, "run_times": {"this_property": ["r²SCAN single point with force-theorem magnetic anisotropy, 2 runs (16 atoms, 243 k-points, spin-polarised): 56 s and 84 s (1,944-point k-mesh for the non-self-consistent bands) on 16 vCPUs (AMD EPYC).", "pymatgen, Ewald sums of magnetic dipoles: 1 s on 4 vCPUs (AMD EPYC).", "Together these used 37 vCPU-minutes."]}}